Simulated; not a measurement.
{"formula": "SrCa2BN3", "space_group": "P4/mmm", "property": "refractive index and optical absorption", "method": {"name": "r²SCAN by independent particles, moved to HSE06's gap, without excitons, local fields, phonons or spin–orbit coupling", "program": "dft", "known_error": "In our tests on 54 crystals with direct gaps over 1.2 eV, it missed the refractive index measured below the gap by 3% on average, while Abbe numbers were about a quarter too high, and absorption near the edge was often only half the measured."}, "notes": ["Local fields, which are strong in a molecule or a molecular ion, would lower the index most along its bonds, and can halve the birefringence."], "caution": "Some of these results are doubtful; see the notes after them.", "values": {"refractive_index_at_long_wavelengths": 2.21, "electronic_permittivity": 4.9, "refractive_index_at_589_nm": 2.48, "refractive_index_at_589_nm_by_polarisation": {"across c": 2.24, "along c": 2.9}, "birefringence_at_long_wavelengths": 0.432, "birefringence_at_589_nm": 0.652, "abbe_number": null, "onset_of_direct_absorption_at_1_per_μm_eV": 1.92, "onset_above_band_gap_eV": 1.01, "onset_of_direct_absorption_at_10_per_μm_eV": 2.6, "direct_absorption_at_589_nm_per_μm": 2.7, "efficiency_of_an_ideal_solar_cell_0.5_μm_thick_by_direct_absorption_percent": 10.5}, "structure": {"cell": {"a": 3.679, "c": 8.175}, "sites": [["Sr", "1a", 0, 0, 0], ["Ca", "2h", 0.5, 0.5, 0.2771], ["B", "1b", 0, 0, 0.5], ["N", "1c", 0.5, 0.5, 0], ["N", "2g", 0, 0, 0.3351]], "relaxed_in": "r²SCAN", "starting_structure": "a calculated one, made by putting other elements into a structure from the Materials Project or the Crystallography Open Database and relaxing it with the learned potential PET-OMat"}, "ground_state": {"method": "r²SCAN", "program": "dft", "energy_above_hull_meV_per_atom": 44, "magnetic_order": "none"}, "notes_on_the_results": {"notes": ["Every transition is moved up by 0.42 eV, which makes the least direct gap 0.92 eV, as in HSE06. That is also its band gap, to within 0.02 eV.", "The transition across r²SCAN's least direct gap, at Γ, is weak: its Kane energy 2|p|²/m is 0.04 eV, as a mean over polarisations (0.06 across c and 0.00 along c). That is summed over the 2 transitions within about 0.03 eV of the lowest. The first transition at that point whose mean Kane energy is 1 eV or more lies 1.30 eV higher.", "Direct absorption that is under 1 per μm, but can still matter in a thick piece, begins at the least direct gap of 0.92 eV.", "Some polarisation reaches 1 per μm at 1.90 eV, and at 2.22 eV all of them do, a spread of 0.32 eV. By axis, it is first reached at 1.90 eV across c and 2.22 eV along c.", "Up to 8 eV, the mean ε₂, smoothed, has peaks of 3.3 at 3.4 eV, 6.2 at 5.3 eV and 3.8 at 6.4 eV.", "Light of 589 nm lies above the direct gap, so the index there is the real part of a complex one, which we haven't tested and which can change fast with the wavelength. The mean index rises by 0.0886 from 656 to 486 nm, for an Abbe number of 16.7, which doesn't count, since the crystal absorbs at or near those wavelengths.", "Sunlight (AM1.5G) offers 52.1 mA/cm² above the band gap of 0.91 eV, of which a film 500 nm thick on a mirror, with no reflection at its front, absorbs 19.2. With only the radiative loss of a perfect absorber with that gap, a film's efficiency would be 10.5%.", "The onsets share the error of HSE06's gap. In our tests on 27 semiconductors to which it gave under 1 eV, HSE06 missed the measured gap by 0.2 eV on average.", "The remaining notes are on the crystal's structure and ground state.", "In r²SCAN, a gap as narrow as this crystal's is often half the real one, or less."]}, "run_times": {"this_property": ["HSE06 single point with band energies (7 atoms, 128 k-points, bands at 1 k-point): 13 s on 16 vCPUs (AMD EPYC).", "r²SCAN single point with independent-particle optics, 2 runs (7 atoms, 294 k-points): 8 s (1 k-point for the optics, 24 empty bands) and 87 s (39 empty bands) on 4 vCPUs (AMD EPYC).", "Together these used 9.8 vCPU-minutes."]}}